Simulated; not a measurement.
{"formula": "Ba8As5F", "space_group": "I-4", "property": "Seebeck coefficient against doping and temperature", "of": {"carriers": "holes"}, "method": {"name": "Boltzmann equation at a constant relaxation time, on HSE06's bands with spin–orbit coupling, as our own script fitted them to its levels and r²SCAN's", "program": "The DFT code and BoltzTraP2 26.3.1", "known_error": "In our only tests with gaps over 1 eV in r²SCAN, on three oxides and TiCoSb, whose gaps reach 2.2 eV, it fell short of all 14 measured coefficients, typically by a third."}, "notes": ["BoltzTraP2 interpolated the bands from 78 k-points that symmetry leaves distinct, and misses further points near the edges by about 2 meV.", "Each mass is that of one parabolic band with as many holes and the same conductivity or Seebeck coefficient.", "The values without an axis are for grains of all orientations side by side.", "While one sign of carrier conducts, the coefficient depends on how the relaxation time changes with energy, and not on its length. The second set of values has scattering in proportion to the density of states, which in doped crystals missed measurements by more, nearly always falling short, and sometimes had the wrong sign.", "The highest power factor is sought among the dopings of 10¹⁷ to 10²¹ per cm³ that give the coefficient the carriers' own sign, and leave the Fermi level within 0.5 eV of the gap.", "Doping only moves the Fermi level in the static crystal's bands, which is crude at 10²¹ per cm³. Phonon drag and polarons are left out, and whether the crystal can be so doped or so heated isn't calculated.", "The remaining notes are on the crystal's structure and ground state.", "The gap in r²SCAN+rVV10 is typically 20 to 30% too narrow, by our tests."], "structure": {"cell": {"a": 9.773, "c": 9.941}, "sites": [["Ba", "8g", 0.0672, 0.1889, 0.3039], ["Ba", "8g", 0.0714, 0.3142, 0.9306], ["As", "2a", 0, 0, 0], ["As", "8g", 0.1263, 0.2475, 0.621], ["F", "2c", 0, 0.5, 0.25]], "relaxed_in": "r²SCAN+rVV10", "starting_structure": "a calculated one from the Alexandria database"}, "values": {"net_doping_per_cm3": [1e+18, 1e+19, 1e+20, 1e+21], "seebeck_coefficient_microvolt_per_K": {"300 K": [496, 301, 133, 39], "600 K": [607, 410, 222, 77], "900 K": [673, 476, 282, 112]}, "seebeck_coefficient_with_scattering_by_density_of_states_microvolt_per_K": {"300 K": [429, 235, 70, -32], "600 K": [527, 330, 141, -12], "900 K": [590, 396, 201, 25]}, "seebeck_coefficient_by_axis_microvolt_per_K": {"a": {"300 K": [495, 301, 132, 38], "600 K": [605, 408, 220, 76], "900 K": [672, 474, 280, 110]}, "c": {"300 K": [498, 304, 136, 41], "600 K": [611, 414, 226, 81], "900 K": [676, 481, 287, 116]}}, "conductivity_over_relaxation_time_1e18_per_ohm_m_s": {"300 K": [0.037, 0.36, 3.2, 16], "600 K": [0.026, 0.25, 2.3, 13], "900 K": [0.016, 0.16, 1.5, 10]}, "conductivity_over_relaxation_time_by_axis_1e18_per_ohm_m_s": {"a": {"300 K": [0.04, 0.4, 3.5, 17], "600 K": [0.027, 0.27, 2.5, 14], "900 K": [0.017, 0.17, 1.6, 10]}, "c": {"300 K": [0.031, 0.3, 2.7, 14], "600 K": [0.022, 0.21, 2.0, 12], "900 K": [0.014, 0.14, 1.3, 8.9]}}, "undoped_seebeck_coefficient_microvolt_per_K": {"900 K": -362}, "undoped_seebeck_coefficient_with_scattering_by_density_of_states_microvolt_per_K": {"900 K": -650}, "undoped_seebeck_coefficient_by_axis_microvolt_per_K": {"a": {"900 K": -124}, "c": {"900 K": -596}}, "undoped_conductivity_over_relaxation_time_1e18_per_ohm_m_s": {"900 K": 0.00091}, "undoped_conductivity_over_relaxation_time_by_axis_1e18_per_ohm_m_s": {"a": {"900 K": 0.00067}, "c": {"900 K": 0.0014}}, "undoped_carriers_of_each_sign_per_cm3": {"900 K": 1.6e+16}, "fermi_level_below_the_valence_band_top_eV": {"300 K": [-0.09, -0.02, 0.06, 0.21], "600 K": [-0.24, -0.12, 0.01, 0.18], "900 K": [-0.44, -0.26, -0.08, 0.14]}, "conductivity_mass_in_electron_masses": {"300 K": [0.76, 0.77, 0.87, 1.7], "600 K": [1.1, 1.1, 1.2, 2.2], "900 K": [1.7, 1.7, 1.9, 2.8]}, "seebeck_mass_in_electron_masses": {"300 K": [1.0, 1.0, 1.1, 1.3], "600 K": [1.2, 1.2, 1.2, 1.3], "900 K": [1.4, 1.4, 1.4, 1.4]}, "highest_power_factor_over_relaxation_time_1e10_W_per_m_K2_s": {"300 K": 5.8, "600 K": 13, "900 K": 16}, "doping_at_that_power_factor_per_cm3": {"300 K": 1e+20, "600 K": 2e+20, "900 K": 4e+20}, "seebeck_coefficient_at_that_power_factor_microvolt_per_K": {"300 K": 136, "600 K": 164, "900 K": 181}, "gap_of_these_bands_eV": 1.4}, "ground_state": {"method": "r²SCAN+rVV10", "program": "dft", "energy_above_hull_meV_per_atom": 36, "magnetic_order": "none"}, "notes_on_the_results": {"notes": ["The bands are r²SCAN's, corrected by a fit to HSE06's own levels at 34 k-points. Near the edges the fit misses a point that is left out of it by about 4 meV, on average.", "The bands have a gap of 1.40 eV, against a gap of 1.13 eV in r²SCAN with spin–orbit coupling.", "Within 0.3 eV of their top, the valence bands have maxima at Γ (one valley), at Γ (one valley, 0.04 eV lower) and at Γ (one valley, 0.27 eV lower).", "The undoped values hang on the gap, and the coefficient above all on the assumption that electrons and holes have the same relaxation time. At 900 K they hold only for a perfect crystal, since a real one's defects can outnumber so few carriers. At 300 and 600 K the gap is too wide for the sums to give them."]}, "run_times": {"this_property": ["r²SCAN single point, 2 runs (14 atoms): 15 s (3×3×3 k-mesh) and 28 s (96 k-points) on 4 vCPUs (AMD EPYC).", "r²SCAN single point with band energies (14 atoms, 3×3×3 k-mesh, bands at 34 k-points): 16 s on 16 vCPUs (AMD EPYC).", "r²SCAN single point with band energies (14 atoms, 3×3×3 k-mesh, bands at 3 k-points): 16 s on 4 vCPUs (AMD EPYC).", "r²SCAN+SOC single point with band energies, 4 runs (14 atoms, 3×3×3 k-mesh): from 14 s (bands at 4 k-points) to 96 s (bands at 30 k-points) on 16 vCPUs, summing to 2.9 min.", "Gaussian-process model of a hybrid's correction to the bands, 3 runs: 2 s each on 4 vCPUs (AMD EPYC), summing to 6 s.", "HSE06+SOC single point with band energies, 2 runs (14 atoms, 2×2×2 k-mesh, light settings): 3.0 min (bands at 12 k-points) and 4.0 min (bands at 18 k-points) on 32 vCPUs (Intel Xeon).", "BoltzTraP2, band interpolation and Boltzmann transport (14 atoms, 34 bands, 78 irreducible k-points): 8 s on 4 vCPUs (AMD EPYC).", "BoltzTraP2, band interpolation and search for valleys (14 atoms, 34 bands, 78 irreducible k-points): 3 s on 4 vCPUs (AMD EPYC).", "Together these used 4.6 vCPU-hours."]}}